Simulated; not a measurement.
{"formula": "Li3CoH6", "space_group": "C2/m", "property": "electric field gradients and quadrupole couplings", "method": {"name": "r²SCAN", "program": "dft", "known_error": "In our tests on 74 crystals, 83 quadrupole couplings of various elements lay typically 10% from the measured ones, and within 25% four times in five, though small ones can be far off."}, "notes": ["The gradients are for atoms at rest. Vzz is the tensor's principal value of largest size. A coupling is the size of eQVzz/h, for the isotope's tabulated quadrupole moment Q (Stone, IAEA, INDC(NDS)-0833, 2021). A site's number counts its element's sites in the structure's order.", "Our tests had no ²H.", "The remaining notes are on the crystal's structure and ground state.", "The gap in r²SCAN is typically 20 to 30% too narrow, by our tests."], "caution": "Some of these results are doubtful; see the notes after them.", "structure": {"cell": {"a": 7.988, "b": 4.626, "c": 4.647, "beta": 124.48}, "sites": [["Li", "2a", 0, 0, 0], ["Li", "4i", 0.2453, 0, 0.7333], ["Co", "2d", 0, 0.5, 0.5], ["H", "4i", 0.279, 0, 0.1895], ["H", "8j", 0.0492, 0.2695, 0.3267]], "relaxed_in": "r²SCAN", "starting_structure": "a calculated one from the Alexandria database"}, "values": {"sites": {"Li1": {"Vzz_1e21_V_per_m2": -0.012, "asymmetry": 0.97, "isotope": "7Li", "quadrupole_coupling_size_MHz": 0.012, "highest_NQR_line_MHz": 0.007}, "Li2": {"Vzz_1e21_V_per_m2": 0.014, "asymmetry": 0.96, "isotope": "7Li", "quadrupole_coupling_size_MHz": 0.014, "highest_NQR_line_MHz": 0.008}, "Co": {"Vzz_1e21_V_per_m2": -0.27, "asymmetry": 0.97, "Vzz_axis": "along b", "isotope": "59Co", "quadrupole_coupling_size_MHz": 2.73, "highest_NQR_line_MHz": 0.526}, "H1": {"Vzz_1e21_V_per_m2": 1.31, "asymmetry": 0.13, "isotope": "2H", "quadrupole_coupling_size_MHz": 0.09, "highest_NQR_line_MHz": 0.071}, "H2": {"Vzz_1e21_V_per_m2": 1.36, "asymmetry": 0.01, "isotope": "2H", "quadrupole_coupling_size_MHz": 0.094, "highest_NQR_line_MHz": 0.071}}}, "ground_state": {"method": "r²SCAN", "program": "dft", "energy_above_hull_meV_per_atom": 25, "magnetic_order": "none"}, "notes_on_the_results": {"notes": ["By Löwdin's projections, Co's d orbitals hold 7.97 electrons, and dxy + dx²−y² − (dxz + dyz)/2 − dz² is −0.01, with z along the axis of Vzz. These counts move charge from anions to cations, so they compare only between sites with like neighbours, and to about 0.03 electron. A positive imbalance makes Vzz more positive, but uneven p orbitals, which aren't counted, often outweigh it.", "Where the asymmetry is near 1, Vzz's sign and axis say little.", "The remaining notes are on the crystal's structure and ground state.", "The crystal lies 25 meV per atom above another structure of this formula, one from our own calculations in space group P-31c."]}, "run_times": {"this_property": ["r²SCAN single point with electric field gradients (10 atoms, 8×8×8 k-mesh): 9 s on 4 vCPUs (Intel Xeon).", "r²SCAN single point (10 atoms, 8×8×8 k-mesh): 12 s on 4 vCPUs (Intel Xeon).", "Together these used 84 vCPU-seconds."]}}